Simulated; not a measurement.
{"formula": "Ba2Bi2O5", "space_group": "P2_1/c", "property": "phonon spectrum", "method": {"name": "harmonic phonons by finite displacements in r²SCAN", "program": "The DFT code for the forces and phonopy 4.13 for the interpolation, with our own scripts for the force constants and sums", "known_error": "In our tests of r²SCAN on insulators without moments, the highest optical frequency at Γ, without any longitudinal shift, was typically 1.3% from the measured one (91 crystals) and the entropy at 298 K 1.2% (62), with nine in ten within about 6 and 4%, but one soft polar mode was 30% too low."}, "notes": ["The force constants are from frozen waves at 8 distinct wavevectors, on a superlattice that is at least 12 Å across.", "The LO–TO splitting is from Born charges and ε∞ found by perturbation theory with r²SCAN.", "The optical frequencies at Γ are without the shift of the longitudinal modes.", "The sums over the modes are given whether or not the crystal survives to each temperature, and leave out anharmonicity and thermal expansion.", "An instability between the calculated wavevectors could be missed, as could a weak one to a uniform strain.", "The Debye temperature is that of a Debye spectrum with the same mean frequency, and can lie far from the usual one, which rests on the sound waves.", "The dispersion's lines are in the reciprocal axes of the conventional cell, and run from Γ up to the wave that doubles the primitive cell. A point with * is interpolated, which is least sure for the lowest branches, and can make a real mode imaginary. At ζ = 0 the longitudinal modes have their shift for that direction.", "Wavevectors q are in the reciprocal axes of the conventional cell.", "The vibrations are calculated without spin–orbit coupling, which can shift them with such heavy atoms.", "The remaining notes are on the crystal's structure and ground state.", "With spin–orbit coupling a gap in r²SCAN is usually too narrow, so it needn't be nearer the real one than the gap without."], "caution": "The crystal's structure or ground state is in some doubt; see the notes after the results.", "values": {"has_imaginary_modes": false, "highest_frequency_cm-1": 625, "optical_frequencies_at_gamma_cm-1": [42, 50, 52, 62, 69, 77, 78, 81, 82, 86, 91, 97, 103, 106, 108, 113, 117, 118, 121, 137, 141, 142, 146, 147, 157, 162, 172, 175, 192, 197, 236, 238, 255, 257, 282, 295, 311, 320, 323, 330, 344, 410, 455, 483, 492, 501, 514, 580, 581, 586, 596], "highest_longitudinal_frequency_at_gamma_cm-1": 625, "frequencies_at_zone_boundary_cm-1": {"q = (0, 1/2, 1/2)": [29, 29, 53, 53, 55, 55, 64, 64, 75, 75, 80, 80, 84, 84, 94, 94, 94, 94, 120, 120, 131, 131, 134, 134, 149, 149, 164, 164, 176, 176, 183, 183, 253, 253, 261, 261, 284, 284, 287, 287, 318, 318, 356, 356, 438, 438, 484, 484, 534, 534, 586, 586, 597, 597], "q = (0, 1/2, 0)": [30, 30, 43, 43, 59, 59, 73, 73, 78, 78, 81, 81, 96, 96, 99, 99, 109, 109, 114, 114, 125, 125, 131, 131, 141, 141, 160, 160, 170, 170, 199, 199, 211, 211, 255, 255, 288, 288, 294, 294, 324, 324, 340, 340, 437, 437, 487, 487, 537, 537, 587, 587, 607, 607], "q = (1/2, 0, 0)": [34, 36, 38, 38, 59, 66, 68, 70, 76, 77, 84, 84, 86, 93, 97, 101, 106, 109, 113, 114, 114, 123, 125, 137, 137, 143, 160, 164, 170, 188, 194, 198, 216, 229, 246, 248, 274, 279, 289, 302, 324, 327, 353, 356, 413, 470, 496, 496, 508, 516, 582, 584, 600, 606], "q = (1/2, 1/2, 1/2)": [35, 35, 52, 52, 66, 66, 69, 69, 78, 78, 80, 80, 84, 84, 90, 90, 94, 94, 107, 107, 121, 121, 146, 146, 149, 149, 164, 164, 186, 186, 188, 188, 252, 252, 256, 256, 284, 284, 289, 289, 328, 328, 331, 331, 446, 446, 503, 503, 515, 515, 580, 580, 600, 600], "q = (0, 0, 1/2)": [36, 36, 50, 50, 52, 52, 60, 60, 64, 64, 74, 74, 83, 83, 94, 94, 101, 101, 119, 119, 126, 126, 139, 139, 152, 152, 165, 165, 168, 168, 197, 197, 249, 249, 263, 263, 279, 279, 297, 297, 340, 340, 344, 344, 439, 439, 485, 485, 531, 531, 583, 583, 593, 593], "q = (1/2, 0, 1/2)": [42, 42, 52, 52, 58, 58, 62, 62, 74, 74, 80, 80, 86, 86, 96, 96, 100, 100, 105, 105, 128, 128, 138, 138, 153, 153, 169, 169, 178, 178, 193, 193, 234, 234, 264, 264, 276, 276, 292, 292, 328, 328, 350, 350, 455, 455, 495, 495, 510, 510, 578, 578, 600, 600], "q = (1/2, 1/2, 0)": [50, 50, 55, 55, 57, 57, 72, 72, 83, 83, 87, 87, 91, 91, 99, 99, 107, 107, 114, 114, 121, 121, 132, 132, 139, 139, 159, 159, 177, 177, 199, 199, 216, 216, 246, 246, 273, 273, 310, 310, 319, 319, 341, 341, 439, 439, 482, 482, 541, 541, 588, 588, 594, 594]}, "dispersion_cm-1": {"(ζ, 0, 0)": {"ζ = 0": [0, 0, 0, 42, 50, 53, 62, 69, 77, 78, 81, 82, 86, 97, 103, 106, 108, 113, 116, 118, 120, 121, 137, 141, 146, 147, 148, 157, 172, 174, 175, 197, 209, 236, 238, 255, 257, 295, 306, 311, 323, 330, 344, 356, 410, 480, 483, 501, 513, 514, 580, 586, 596, 610], "ζ = 1/4*": [18, 18, 38, 47, 50, 54, 66, 68, 74, 76, 85, 86, 88, 93, 100, 103, 107, 108, 115, 118, 120, 122, 130, 136, 143, 146, 156, 158, 173, 177, 191, 195, 211, 234, 241, 253, 261, 292, 297, 307, 325, 325, 350, 356, 412, 474, 491, 498, 511, 515, 581, 585, 597, 608], "ζ = 1/2": [34, 36, 38, 38, 59, 66, 68, 70, 76, 77, 84, 84, 86, 93, 97, 101, 106, 109, 113, 114, 114, 123, 125, 137, 137, 143, 160, 164, 170, 188, 194, 198, 216, 229, 246, 248, 274, 279, 289, 302, 324, 327, 353, 356, 413, 470, 496, 496, 508, 516, 582, 584, 600, 606]}, "(0, ζ, 0)": {"ζ = 0": [0, 0, 0, 42, 50, 52, 63, 69, 77, 78, 81, 82, 88, 91, 103, 104, 106, 108, 113, 117, 121, 127, 137, 141, 142, 147, 150, 162, 163, 172, 192, 197, 225, 236, 255, 257, 262, 282, 301, 311, 320, 323, 344, 346, 424, 455, 483, 492, 501, 555, 581, 586, 596, 625], "ζ = 1/4*": [17, 24, 38, 45, 52, 57, 63, 68, 76, 81, 81, 83, 88, 94, 99, 102, 107, 113, 113, 116, 120, 129, 133, 135, 143, 145, 152, 164, 167, 171, 193, 202, 216, 224, 254, 255, 277, 284, 298, 302, 322, 328, 338, 345, 427, 449, 485, 488, 516, 550, 583, 592, 593, 620], "ζ = 1/2": [30, 30, 43, 43, 59, 59, 73, 73, 78, 78, 81, 81, 96, 96, 99, 99, 109, 109, 114, 114, 125, 125, 131, 131, 141, 141, 160, 160, 170, 170, 199, 199, 211, 211, 255, 255, 288, 288, 294, 294, 324, 324, 340, 340, 437, 437, 487, 487, 537, 537, 587, 587, 607, 607]}, "(0, 0, ζ)": {"ζ = 0": [0, 0, 0, 42, 50, 62, 69, 73, 77, 78, 81, 82, 86, 97, 98, 103, 106, 108, 113, 118, 121, 124, 137, 141, 143, 146, 147, 157, 168, 172, 175, 192, 236, 238, 255, 257, 280, 295, 310, 311, 323, 330, 344, 353, 410, 456, 483, 501, 514, 547, 580, 586, 593, 596], "ζ = 1/4*": [23, 24, 37, 48, 50, 56, 57, 64, 74, 75, 80, 83, 85, 90, 96, 98, 101, 113, 113, 115, 124, 132, 136, 140, 147, 152, 157, 159, 164, 172, 191, 193, 240, 255, 256, 256, 287, 287, 293, 297, 333, 336, 343, 349, 416, 456, 482, 492, 522, 542, 579, 586, 591, 598], "ζ = 1/2": [36, 36, 50, 50, 52, 52, 60, 60, 64, 64, 74, 74, 83, 83, 94, 94, 101, 101, 119, 119, 126, 126, 139, 139, 152, 152, 165, 165, 168, 168, 197, 197, 249, 249, 263, 263, 279, 279, 297, 297, 340, 340, 344, 344, 439, 439, 485, 485, 531, 531, 583, 583, 593, 593]}}, "density_of_states": {"bin_width_cm-1": 40, "percent_of_modes": [3, 16, 18, 12, 10, 3, 7, 7, 6, 0, 2, 2, 5, 3, 6, 1]}, "mean_frequency_cm-1": 225, "mean_frequency_by_element_cm-1": {"Ba": 97, "Bi": 112, "O": 322}, "debye_temperature_of_the_mean_frequency_K": 432, "widest_gap_cm-1": 23, "branch_groups": [{"branches": 44, "range_cm-1": [0, 387], "kinetic_energy_percent": {"O": 46, "Ba": 27, "Bi": 26}}, {"branches": 6, "range_cm-1": [410, 556], "kinetic_energy_percent": {"O": 96}}, {"branches": 4, "range_cm-1": [574, 625], "kinetic_energy_percent": {"O": 95}}], "zero_point_energy_meV_per_atom": 41.9, "vibrational_free_energy_meV_per_atom": {"50 K": 41, "100 K": 37, "200 K": 18, "298 K": -11, "600 K": -139, "1000 K": -366}, "vibrational_entropy_J_per_K_mol_atoms": {"50 K": 4.7, "100 K": 12.1, "200 K": 23.7, "298 K": 32.0, "600 K": 48.2, "1000 K": 60.6}, "isochoric_heat_capacity_J_per_K_mol_atoms": {"50 K": 7.7, "100 K": 13.7, "200 K": 19.5, "298 K": 21.9, "600 K": 24.1, "1000 K": 24.6}, "isochoric_specific_heat_at_298_K_J_per_g_K": 0.255, "mean_on_site_force_constant_N_per_m": {"Ba": 94, "Bi": 269, "O": 122}, "rms_displacement_along_one_axis_at_298_K_Å": {"Ba": 0.106, "Bi": 0.091, "O": 0.127}, "rms_displacement_along_one_axis_at_0_K_Å": {"Ba": 0.04, "Bi": 0.033, "O": 0.068}, "rms_displacement_by_axis_at_298_K_Å": {"Ba": {"a": 0.109, "b": 0.09, "c": 0.119}, "Bi": {"a": 0.088, "b": 0.091, "c": 0.094}, "O": {"a": 0.119, "b": 0.122, "c": 0.136}}}, "structure": {"cell": {"a": 7.415, "b": 7.543, "c": 6.167, "beta": 100.4}, "sites": [["Ba", "4e", 0.3664, 0.0759, 0.2243], ["Bi", "4e", 0.1293, 0.6199, 0.2298], ["O", "2a", 0, 0, 0], ["O", "4e", 0.3089, 0.7313, 0.961], ["O", "4e", 0.3138, 0.0874, 0.7567]], "relaxed_in": "r²SCAN", "starting_structure": "a calculated one from the Materials Project"}, "ground_state": {"method": "r²SCAN", "program": "dft", "energy_above_hull_meV_per_atom": 0, "magnetic_order": "none"}, "notes_on_the_results": {"notes": ["The zone's boundary is listed only where a wave doubles the cell. The softest mode there has 47% of its kinetic energy on Bi, 39% on Ba and 14% on O. O moves furthest.", "The remaining notes are on the crystal's structure and ground state.", "Learned potentials relaxed some other structures of this formula and put them higher, and DFT didn't calculate them, so one may still be lower.", "Without spin–orbit coupling, a wide gap in r²SCAN of an oxide of Bi is typically within about 10% of the measured edge of absorption."]}, "run_times": {"this_property": ["r²SCAN single point, 132 runs: from 13 s (18 atoms, 96 k-points) to 60 s (36 atoms, 48 k-points) on 16 vCPUs (AMD EPYC), summing to 80 min.", "r²SCAN DFPT permittivity and Born charges with their ground state (18 atoms, 48 k-points, further k-points of its own for the field's response): 27 s on 16 vCPUs (AMD EPYC).", "phonopy, phonon spectrum and thermal properties from given force constants (18 atoms): 5 s on 4 vCPUs (AMD EPYC).", "phonopy, phonon density of states from given force constants (18 atoms): 3 s on 4 vCPUs (AMD EPYC).", "phonopy, phonon dispersion from given force constants (18 atoms): 2 s on 4 vCPUs (AMD EPYC).", "Together these used 22 vCPU-hours."]}}